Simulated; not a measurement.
{"formula": "ZrTiCo2", "space_group": "Cmcm", "property": "plasma frequency and Fermi velocity", "method": {"name": "r²SCAN", "program": "The DFT code and BoltzTraP2 26.3.1", "known_error": "In our tests on 28 metals, its plasma frequencies missed the measured ones by 13% in the median and were mostly too high, most of all in the magnets Fe and FeSn, at 1.7 and 2.6 times the measured."}, "notes": ["BoltzTraP2 interpolated the bands from 1936 irreducible k-points. The sums over the Fermi surface are at 300 K, without spin–orbit coupling. The plasma frequency is Drude's, unscreened. All electrons are taken to have one mean free path λ, which isn't calculated. Correlations that make electrons heavier are left out.", "These are the figures of the magnetic order that is given, and can change much with that order.", "The remaining notes are on the crystal's structure and ground state.", "r²SCAN puts the magnetic metals Cr, Fe and Co too low in energy beside many of their compounds, so one that has been made can seem unstable, most of all where that element is among its competing phases.", "r²SCAN can give a metal moments that are too large, or that the real one lacks, and can choose the wrong order."], "caution": "The crystal's structure or ground state is in some doubt; see the notes after the results.", "structure": {"cell": {"a": 6.225, "b": 8.822, "c": 4.364}, "sites": [["Zr", "4c", 0, 0.1306, 0.25], ["Ti", "4c", 0, 0.6189, 0.25], ["Co", "8g", 0.2388, 0.3789, 0.25]], "relaxed_in": "r²SCAN", "starting_structure": "a calculated one from the Alexandria database"}, "values": {"plasma_frequency_eV": 4.19, "rms_fermi_velocity_1e5_m_per_s": 4.31, "resistivity_times_mean_free_path_1e-16_ohm_m2": 12.8, "lowest_plasma_frequency_eV": 4.0, "highest_plasma_frequency_eV": 4.3, "resistivity_times_mean_free_path_along_best_axis_1e-16_ohm_m2": 12.2, "resistivity_times_mean_free_path_along_worst_axis_1e-16_ohm_m2": 13.6, "spin_polarisation_of_current_percent": 32}, "ground_state": {"method": "r²SCAN", "program": "dft", "energy_above_hull_meV_per_atom": 37, "magnetic_order": "ferromagnetic"}, "notes_on_the_results": {"notes": ["The plasma frequency is 4.30 eV along b, 4.27 along c and 4.00 along a, with a root mean square of 4.19.", "The resistivity times λ is 12.2 × 10⁻¹⁶ Ω m² along b, 12.6 along c and 13.6 along a, with a harmonic mean of 12.8.", "The mean plasma frequency is 3.41 eV for the majority spin and 2.44 eV for the minority spin, which add in squares. In these sums the two spins have 0.43 and 0.12 states per eV and atom, with root-mean-square velocities of 3.95 and 5.42 × 10⁵ m/s. With one relaxation time, the current's spin polarisation is 32%, in favour of the majority spin.", "The remaining notes are on the crystal's structure and ground state.", "The crystal's relaxation moved far from the starting structure.", "The crystal's relaxation began in space group P2_1/m with 8 atoms in the primitive cell, and ended within 0.03 Å of the higher symmetry of space group Cmcm."]}, "run_times": {"this_property": ["r²SCAN single point with band energies, 11 runs (8 atoms, 720 k-points, spin-polarised): from 16 s (bands at 484 k-points) to 48 s (bands at 320 k-points) on 16 vCPUs, summing to 5.5 min.", "BoltzTraP2, band interpolation and Boltzmann transport, 4 runs (8 atoms, 15 bands): from 14 s (115 irreducible k-points) to 41 s (1,936 irreducible k-points) on 4 vCPUs (AMD EPYC), summing to 87 s.", "Together these used 93 vCPU-minutes."]}}